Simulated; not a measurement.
{"material": "amorphous SiO₂/largely crystalline HfO₂ with an oxide layer of 75% Al and 25% Ag", "family": "dipole layers between amorphous silica and largely crystalline hafnia", "design": {"dopant": "Al", "codopant": "Ag", "share": 25}, "added_cations_1e14_per_cm2": {"Ag": 1.81, "Al": 5.44}, "method": "Learned potentials made this structure. NEP89 quenched the two films, and PET-MAD relaxed them, and then, with every mass set to 25 u, melted the middle of the stack at 5000 K, held it at 3200 K for 4.5 ps, cooled it to 1400 K in 9 ps and then to 100 K, and relaxed it. r²SCAN at 500 eV (PAW, Γ point, dipole correction) then relaxed it for up to 12 steps, towards 0.12 eV/Å. Atoms tagged 0 stayed where the potentials put them, and those tagged 2 moved as one body. The undoped stacks' and crystalline oxides' values were calculated beforehand in the DFT code, with the same PAW files. A threshold shift is the vacuum step of a blank, which is the same stack with a layer of HfO₂, less this stack's.", "check_against_measurements": "This method missed its check: for six elements, differences between mean shifts were 0.32 V off, where 0.25 was allowed and predicting no change gives 0.44. That supports a large change's direction, and not its size. The other quantities are unchecked. No measured shift was compared for Ag. Measured with Al alone, in other stacks: +40 mV for each 10¹⁴/cm² (Suarez-Segovia et al., IEEE Electron Device Letters), and +0.12 V for 0.56 nm of its oxide (Zheng et al., IEEE Transactions on Electron Devices, 2022).", "limits": "There is no silicon channel, gate metal or fixed charge, and the layer was put at the interface by hand. The potentials have no explicit long-range electrostatics. PET-MAD's energies favour large dipoles more than r²SCAN's do, so it probably exaggerates differences between layers. The slab's free faces can set its gap. The melt's height is fixed by an assumed volume for each oxide, which the added thickness mostly repeats.", "note": "This is one small glass. Its step scatters from glass to glass by 0.6 to 1.2 V, depending on the layer, so only the mean of many is a prediction. A state's shares are as the DFT code divides it among the atoms, and another division would give other shares.", "zero_of_the_shifts": "The blank only adds HfO₂ to HfO₂, which should shift nothing, yet its vacuum step lies 0.26 ± 0.05 V from that of the stack with no layer, for an unknown cause. So the zero of these shifts is unsure by about that much, and those from the blank were mostly more negative than the measured ones.", "threshold_shift_of_all_cells_V": {"mean": -0.353, "standard_error": 0.078, "cells": 125, "mean_from_the_stack_with_no_layer": -0.095}, "r2SCAN": {"vacuum_step_hafnia_less_silica_eV": -0.506, "slab_gap_eV": 3.32, "highest_filled_state_shares": {"O": 0.37, "Si": 0.0, "Hf": 0.03, "Al": 0.01, "Ag": 0.59}, "lowest_empty_state_shares": {"O": 0.55, "Si": 0.13, "Hf": 0.0, "Al": 0.01, "Ag": 0.31}, "threshold_shift_V": -0.922, "largest_force_left_eV_per_angstrom": 0.117, "dopants": {"Ag": {"effective_coordination_number": 5.2, "oxygen_bond_angstrom": 2.502, "share_of_its_oxygens_on_Si": 0.5, "share_of_its_oxygens_on_Hf": 0.58}, "Al": {"effective_coordination_number": 4.23, "oxygen_bond_angstrom": 1.803, "share_of_its_oxygens_on_Si": 0.46, "share_of_its_oxygens_on_Hf": 0.67}}, "Si_O_Si_bridges": 41, "oxygens_on_one_Si": 14, "O_O_bonds": 0}, "structure_from_the_learned_potentials": {"cell_angstrom": [10.5, 10.5, 29.0], "elements": "O Si Si Si O O O Si O O O Si Si O Si O Si Si Si O Si O O Si O O O Si Si O O O O O Si O O Si O O Si O O O O Si O O Si O O O O Si O Si O O O Si Si O O Si O O O O O O O O O O O O O O O Hf O O O Hf O O O Hf O O Hf O Hf O O O O Hf O O O Hf O O Hf O O Hf Hf Hf O O O Hf O Hf O O O O O Hf Hf Hf Hf O O O Hf Hf O O Hf O O O Hf Hf Hf O Hf O O O Al Al O Al O O O Al Ag Al O O O Al O O O Ag", "tags": "001111000001101110010001101001100011101001111100110101001111100011011110122121111112121212212111211222211221211221212212121221111222122211212221111111111111111111", "positions_angstrom": [[3.377, 3.662, 6.074], [4.443, 4.417, 7.058], [7.069, 6.406, 9.245], [3.373, 0.688, 12.61], [4.082, 9.091, 17.555], [3.617, 6.47, 14.381], [4.053, 10.207, 8.523], [3.452, 9.07, 7.52], [10.32, 10.194, 5.888], [0.429, 7.787, 7.171], [9.6, 4.135, 7.386], [4.207, 7.391, 11.308], [4.733, 10.263, 9.992], [0.727, 4.237, 5.431], [4.111, 3.662, 12.682], [3.766, 0.676, 10.949], [2.547, 6.172, 13.195], [1.226, 7.245, 8.52], [0.24, 4.218, 8.504], [2.811, 4.659, 12.657], [5.361, 7.169, 7.003], [0.87, 9.965, 8.343], [9.397, 2.346, 5.397], [9.598, 7.586, 10.798], [0.479, 1.452, 10.217], [4.699, 8.564, 6.616], [6.239, 0.378, 9.767], [9.644, 3.925, 5.799], [10.428, 0.563, 9.018], [2.756, 7.323, 12.05], [8.969, 10.396, 9.484], [4.219, 6.012, 6.936], [7.773, 5.666, 8.03], [6.551, 6.678, 6.011], [9.858, 2.575, 10.85], [4.53, 3.58, 11.081], [10.26, 3.885, 9.982], [0.819, 9.331, 6.843], [5.222, 4.281, 13.628], [2.749, 7.837, 8.358], [1.814, 3.294, 6.277], [8.172, 7.219, 10.067], [9.347, 8.84, 11.756], [7.307, 9.037, 13.653], [0.124, 4.484, 19.165], [0.084, 3.206, 16.243], [6.019, 4.172, 6.666], [0.948, 5.666, 8.616], [7.763, 0.649, 10.328], [7.634, 0.21, 11.863], [9.992, 1.498, 7.765], [1.111, 6.306, 13.843], [1.41, 1.772, 5.867], [4.776, 4.719, 9.976], [2.364, 9.515, 6.392], [7.235, 5.285, 6.521], [5.353, 7.338, 12.452], [8.341, 2.186, 10.347], [0.362, 7.814, 9.797], [10.057, 6.333, 13.408], [8.568, 9.778, 12.83], [4.112, 3.984, 8.583], [5.928, 7.349, 8.53], [10.37, 1.303, 6.183], [6.337, 5.15, 9.988], [9.36, 4.981, 13.862], [1.483, 3.366, 7.875], [9.495, 7.603, 14.307], [4.599, 8.758, 10.539], [9.967, 6.383, 11.797], [4.05, 6.121, 10.289], [8.346, 4.826, 5.404], [3.846, 1.098, 17.902], [3.453, 5.277, 21.785], [10.452, 0.026, 21.782], [8.793, 1.255, 19.963], [6.951, 7.804, 21.595], [3.157, 4.225, 18.76], [6.966, 6.013, 14.782], [3.657, 7.739, 16.166], [5.205, 1.212, 19.995], [4.337, 10.038, 13.187], [4.874, 5.789, 16.368], [10.453, 3.803, 23.171], [3.212, 6.742, 17.919], [8.701, 2.51, 23.542], [6.884, 0.53, 18.052], [1.702, 1.14, 22.065], [1.675, 1.728, 19.878], [5.201, 7.762, 23.551], [3.453, 3.802, 23.168], [3.851, 2.153, 13.117], [5.204, 1.139, 22.065], [9.062, 3.954, 16.378], [1.702, 6.675, 19.986], [9.613, 0.113, 13.671], [3.451, 2.551, 21.582], [7.376, 7.946, 15.537], [6.93, 8.433, 17.496], [1.706, 4.95, 23.602], [3.452, 0.024, 21.779], [8.702, 6.395, 22.082], [1.701, 2.509, 23.536], [1.798, 8.354, 15.831], [3.418, 8.125, 19.488], [8.702, 10.206, 23.599], [10.453, 5.279, 21.79], [6.902, 7.735, 19.438], [10.451, 9.059, 23.178], [10.369, 8.151, 16.203], [8.769, 6.545, 16.455], [5.202, 2.508, 23.537], [10.445, 2.555, 21.584], [1.625, 5.418, 18.252], [5.203, 4.948, 23.601], [0.022, 8.26, 19.509], [10.443, 7.806, 21.596], [8.7, 7.763, 23.557], [8.341, 3.551, 18.973], [6.951, 2.552, 21.583], [10.237, 9.491, 17.808], [8.702, 1.142, 22.068], [7.002, 2.129, 19.396], [5.204, 6.391, 22.079], [6.954, 3.802, 23.17], [5.298, 9.095, 19.654], [5.04, 6.543, 19.896], [1.786, 9.223, 19.549], [8.881, 5.367, 18.282], [3.452, 9.058, 23.174], [6.954, 5.278, 21.787], [1.703, 10.205, 23.596], [10.299, 2.509, 19.436], [5.201, 10.204, 23.597], [1.7, 7.763, 23.549], [8.704, 4.95, 23.603], [4.986, 5.26, 18.279], [3.566, 2.346, 19.368], [6.952, 9.057, 23.177], [5.538, 3.404, 18.722], [1.702, 6.392, 22.079], [6.953, 0.024, 21.782], [3.45, 7.802, 21.594], [8.796, 6.585, 19.916], [5.531, 8.824, 13.41], [5.129, 10.391, 18.368], [0.437, 2.356, 14.957], [8.268, 9.774, 17.793], [6.923, 5.889, 18.332], [10.156, 2.566, 12.374], [1.098, 4.464, 16.568], [0.316, 1.391, 13.513], [2.701, 2.286, 9.699], [8.445, 5.179, 15.269], [8.681, 9.396, 16.034], [1.813, 0.619, 12.919], [0.172, 6.931, 17.903], [5.245, 5.675, 14.622], [0.117, 2.158, 17.511], [8.498, 9.042, 19.452], [5.374, 8.289, 15.111], [1.752, 0.228, 17.401]]}, "structure_after_r2SCAN": {"cell_angstrom": [10.5, 10.5, 29.0], "elements": "O Si Si Si O O O Si O O O Si Si O Si O Si Si Si O Si O O Si O O O Si Si O O O O O Si O O Si O O Si O O O O Si O O Si O O O O Si O Si O O O Si Si O O Si O O O O O O O O O O O O O O O Hf O O O Hf O O O Hf O O Hf O Hf O O O O Hf O O O Hf O O Hf O O Hf Hf Hf O O O Hf O Hf O O O O O Hf Hf Hf Hf O O O Hf Hf O O Hf O O O Hf Hf Hf O Hf O O O Al Al O Al O O O Al Ag Al O O O Al O O O Ag", "tags": "001111000001101110010001101001100011101001111100110101001111100011011110122121111112121212212111211222211221211221212212121221111222122211212221111111111111111111", "positions_angstrom": [[3.377, 3.662, 6.074], [4.443, 4.417, 7.058], [7.078, 6.397, 9.257], [3.481, 0.551, 12.68], [4.329, 8.667, 17.811], [3.847, 6.215, 14.512], [4.053, 10.207, 8.523], [3.452, 9.07, 7.52], [10.32, 10.194, 5.888], [0.429, 7.787, 7.171], [9.6, 4.135, 7.386], [4.29, 7.344, 11.39], [4.752, 10.185, 10.005], [0.727, 4.237, 5.431], [4.255, 3.533, 12.688], [3.82, 0.575, 11.01], [2.733, 6.028, 13.335], [1.226, 7.245, 8.52], [0.24, 4.218, 8.504], [2.966, 4.538, 12.726], [5.361, 7.169, 7.003], [0.87, 9.965, 8.343], [9.397, 2.346, 5.397], [9.646, 7.487, 10.877], [0.53, 1.433, 10.202], [4.699, 8.564, 6.616], [6.269, 0.298, 9.813], [9.644, 3.925, 5.799], [10.428, 0.563, 9.018], [2.907, 7.235, 12.246], [8.995, 10.374, 9.519], [4.219, 6.012, 6.936], [7.773, 5.666, 8.03], [6.551, 6.678, 6.011], [9.929, 2.529, 10.903], [4.598, 3.495, 11.064], [10.256, 3.836, 9.979], [0.819, 9.331, 6.843], [5.422, 4.105, 13.601], [2.749, 7.837, 8.358], [1.814, 3.294, 6.277], [8.217, 7.126, 10.122], [9.391, 8.738, 11.836], [7.436, 8.908, 13.816], [0.384, 4.032, 19.366], [0.26, 2.866, 16.395], [6.019, 4.172, 6.666], [0.948, 5.666, 8.616], [7.787, 0.567, 10.412], [7.627, 0.036, 11.918], [9.992, 1.498, 7.765], [1.271, 6.138, 13.935], [1.41, 1.772, 5.867], [4.785, 4.683, 9.989], [2.364, 9.515, 6.392], [7.235, 5.285, 6.521], [5.503, 7.334, 12.452], [8.389, 2.098, 10.511], [0.372, 7.766, 9.833], [10.207, 6.175, 13.509], [8.608, 9.673, 12.908], [4.112, 3.984, 8.583], [5.928, 7.349, 8.53], [10.37, 1.303, 6.183], [6.339, 5.13, 9.969], [9.538, 4.805, 13.96], [1.483, 3.366, 7.875], [9.645, 7.401, 14.467], [4.564, 8.673, 10.515], [10.058, 6.303, 11.896], [4.061, 6.069, 10.372], [8.346, 4.826, 5.404], [4.136, 0.679, 18.122], [3.722, 4.768, 21.998], [10.721, -0.484, 21.994], [9.065, 0.806, 20.165], [7.22, 7.295, 21.807], [3.397, 3.754, 18.882], [7.15, 5.746, 14.959], [3.897, 7.361, 16.396], [5.472, 0.724, 20.206], [4.47, 9.924, 13.28], [5.07, 5.346, 16.516], [10.722, 3.294, 23.383], [3.477, 6.3, 18.124], [8.97, 2.0, 23.755], [7.142, 0.092, 18.299], [1.971, 0.63, 22.277], [1.936, 1.281, 20.057], [5.47, 7.252, 23.763], [3.722, 3.292, 23.38], [3.951, 2.037, 13.136], [5.473, 0.629, 22.277], [9.246, 3.642, 16.502], [1.97, 6.183, 20.196], [9.652, 0.058, 13.689], [3.72, 2.041, 21.794], [7.589, 7.7, 15.667], [7.173, 8.015, 17.684], [1.975, 4.44, 23.814], [3.721, -0.486, 21.991], [8.971, 5.886, 22.294], [1.97, 2.0, 23.748], [2.032, 7.91, 16.089], [3.672, 7.652, 19.722], [8.972, 9.696, 23.811], [10.722, 4.77, 22.002], [7.151, 7.268, 19.63], [10.72, 8.549, 23.39], [10.583, 7.768, 16.426], [9.014, 6.231, 16.603], [5.471, 1.998, 23.749], [10.714, 2.045, 21.796], [1.871, 4.984, 18.448], [5.472, 4.439, 23.813], [0.261, 7.778, 19.738], [10.712, 7.296, 21.808], [8.968, 7.253, 23.769], [8.599, 3.1, 19.133], [7.22, 2.043, 21.795], [10.474, 9.047, 18.051], [8.971, 0.633, 22.28], [7.271, 1.691, 19.628], [5.473, 5.881, 22.291], [7.223, 3.292, 23.382], [5.562, 8.615, 19.896], [5.298, 6.048, 20.093], [2.03, 8.732, 19.794], [9.126, 4.92, 18.442], [3.721, 8.548, 23.386], [7.223, 4.768, 21.999], [1.972, 9.695, 23.808], [10.571, 2.062, 19.614], [5.47, 9.695, 23.809], [1.968, 7.253, 23.761], [8.973, 4.441, 23.815], [5.228, 4.81, 18.456], [3.846, 1.917, 19.579], [7.221, 8.547, 23.389], [5.778, 2.995, 19.056], [1.971, 5.882, 22.291], [7.222, -0.485, 21.994], [3.719, 7.293, 21.806], [9.04, 6.096, 20.111], [5.647, 8.689, 13.585], [5.393, 9.95, 18.636], [0.58, 2.109, 15.05], [8.514, 9.351, 18.035], [7.169, 5.44, 18.475], [10.341, 2.492, 12.405], [1.282, 4.102, 16.746], [0.424, 1.261, 13.547], [2.749, 2.231, 9.766], [8.659, 4.913, 15.404], [8.922, 9.084, 16.262], [1.917, 0.466, 12.976], [0.404, 6.491, 18.112], [5.443, 5.337, 14.787], [0.291, 1.793, 17.645], [8.738, 8.563, 19.676], [5.556, 8.054, 15.27], [1.989, -0.144, 17.684]]}, "run_times": ["melt and quench of 2 cells with the learned potential PET-MAD, 64 runs (162 atoms): 2,179 to 6,500 s each on 4 vCPUs (AMD EPYC, Intel Xeon).", "r²SCAN relaxation, 127 runs (162 atoms): 92 to 948 s each on 16 vCPUs (AMD EPYC, Intel Xeon).", "HSE06 single point, 4 runs (162 atoms): 328 to 1,134 s each on 16 vCPUs (AMD EPYC, Intel Xeon)."]}